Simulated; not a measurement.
{"formula": "LaAl", "space_group": "Cmcm", "property": "relaxed structure and ground state", "method": {"name": "r²SCAN0", "program": "dft", "in_general": "The crystal is relaxed with density functional theory in a plane-wave PAW code, using r²SCAN0, a hybrid of r²SCAN with a quarter of exact exchange, with spin. DFT starts from a learned potential's guess (PET-MAD or PET-OMat) where that lies near the starting structure, and from the starting structure too where the guess goes far. A few collinear magnetic orders are tried wherever a moment survives, and the relaxation keeps the starting symmetry unless such an order lowers it. All this is at 0 K, for perfectly ordered crystals, without zero-point energy, spin–orbit coupling, a Hubbard U or long-range dispersion forces. Here r²SCAN relaxes each crystal first and searches its magnetic orders. r²SCAN0 then relaxes it again on a coarser k-mesh, and its energy is corrected to the usual mesh by the change that r²SCAN shows between the two. In HSE06, where we tested it, that leaves an error of about 2 meV per atom in an insulator, and up to 20 in a metal. Where both functionals give a crystal no moments and a gap of over 0.15 eV, and r²SCAN shows that the coarser mesh displaces its structure, that is corrected in the same way."}, "notes": ["r²SCAN0 began from r²SCAN's result, and ran on a coarser k-mesh. Its energy is corrected to the usual mesh by the change that r²SCAN shows between the two, which in a metal leaves it uncertain by 5 to 20 meV per atom."], "values": {"volume_Å3_per_atom": 26.63, "density_g_per_cm3": 5.17, "formation_energy_eV_per_atom": -0.549, "band_gap_eV": 0.0, "magnetic_order": "none"}, "structure": {"cell": {"a": 9.439, "b": 7.816, "c": 5.776}, "sites": [["La", "8g", 0.1756, 0.3383, 0.25], ["Al", "4a", 0, 0, 0], ["Al", "4c", 0, 0.6988, 0.25]], "relaxed_in": "r²SCAN0", "starting_structure": "a calculated one from the Materials Project", "before_relaxation": {"space_group": "Cmcm", "cell": {"a": 9.471, "b": 7.795, "c": 5.742}, "sites": [["La", "8g", 0.1774, 0.3357, 0.25], ["Al", "4a", 0, 0, 0], ["Al", "4c", 0, 0.6983, 0.25]]}}, "notes_on_the_results": {"notes": ["Relaxed LaAl: space group Cmcm, 8 atoms in the primitive cell, 26.63 Å³ per atom, 5.17 g/cm³", "Neighbours: La has 8 Al at 3.25 to 3.61 Å and 5 La (1 at 3.32, 2 at 3.50 and 2 at 3.84 Å). Al1 has 4 Al (2 at 2.76 and 2 at 2.89 Å) and 8 La (4 at 3.44 and 4 at 3.61 Å) [icosahedron]. Al2 has 2 Al at 2.76 Å (63° apart) and 8 La (2 at 3.25, 2 at 3.27 and 4 at 3.34 Å).", "Formation energy: −0.549 eV per atom, from double hcp La (space group P6_3/mmc) and fcc Al (space group Fm-3m).", "Magnetism: no moments. No lower state with moments came from a search in r²SCAN.", "r²SCAN had relaxed the crystal to 26.56 Å³ per atom.", "Band gap (r²SCAN0): none, so it is a metal."]}, "run_times": {"this_calculation": ["r²SCAN single point, 7 runs (8 atoms): from 9 s (75 k-points) to 20 s (420 k-points) on 4 vCPUs, summing to 1.7 min.", "r²SCAN relaxation (8 atoms, 180 k-points, 5 steps): 7 s on 16 vCPUs (AMD EPYC).", "r²SCAN0 relaxation (8 atoms, 75 k-points, 4 steps): 4.6 min on 16 vCPUs (AMD EPYC).", "Together these used 82 vCPU-minutes."]}}